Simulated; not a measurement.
{"formula": "RbK2TaSe4", "space_group": "I-42m", "property": "spin–orbit splittings at the band edges", "method": {"name": "r²SCAN with spin–orbit coupling", "program": "dft", "known_error": "In our tests on 11 semiconductors with no atom heavier than tellurium, r²SCAN's split-off energies were typically 5% under the measured ones (in Carrier and Wei, arXiv:cond-mat/0403409), while its gaps are usually too narrow, and its spin splittings have had only one test against measurement (Sakano et al., arXiv:1205.3005)."}, "notes": ["The bands, and so the gap, were made self-consistent with spin–orbit coupling, with no atom moved.", "Coordinates of k are in the reciprocal axes of the conventional cell.", "The remaining notes are on the crystal's structure and ground state.", "The gap in r²SCAN+rVV10 is typically 20 to 30% too narrow, by our tests."], "values": {"r²SCAN_gap_without_the_coupling_eV": 2.3, "r²SCAN_gap_with_the_coupling_eV": 2.25, "valence_top_at": "zone-boundary point k = (0, 0, 1)", "conduction_bottom_at": "zone-boundary point k = (0, 0, 1)", "valence_split_off_energy_eV": 0.19, "valence_spin_splitting_meV": 0, "valence_spin_splitting_coefficient_α_eV_Å": 0.08, "conduction_spin_splitting_meV": 0, "conduction_spin_splitting_coefficient_α_eV_Å": 0.07}, "structure": {"cell": {"a": 7.946, "c": 8.238}, "sites": [["Rb", "2a", 0, 0, 0], ["K", "4c", 0, 0.5, 0], ["Ta", "2b", 0, 0, 0.5], ["Se", "8i", 0.1757, 0.1757, 0.3324]], "relaxed_in": "r²SCAN+rVV10", "starting_structure": "a calculated one from the Open Quantum Materials Database"}, "ground_state": {"method": "r²SCAN+rVV10", "program": "dft", "energy_above_hull_meV_per_atom": 25, "magnetic_order": "none"}, "notes_on_the_results": {"notes": ["Without the coupling, the valence edge at the zone-boundary point k = (0, 0, 1) has three levels within 67 meV. With it, the second pair of levels there lies 48 meV lower than the first, and the third 224 meV lower. That fits one threefold level which the crystal field has split, with a split-off energy of 193 meV, though the levels' orbitals weren't examined.", "Without the coupling, the conduction edge isn't a threefold level that lies clear of the other bands, so it gets no split-off energy.", "Spins at the valence edge: the band's two branches lie within 1 meV of each other. Near the zone-boundary point k = (0, 0, 1) they part by 2αk, with a linear coefficient α of 0.08 eV Å across [0 0 1] and next to nothing along it. The spins turn the opposite way to k as k goes round the point, in Dresselhaus's pattern. Their component along any one axis makes up at most 50% of their squared length, with each direction of k weighted by its splitting squared. Rashba's pattern makes up 0% of the spins' squared length, with the same weights.", "Spins at the conduction edge: the band's two branches lie within 1 meV of each other. Near the zone-boundary point k = (0, 0, 1) they part by 2αk, with a linear coefficient α of 0.07 eV Å across [0 0 1] and next to nothing along it. The spins turn the opposite way to k as k goes round the point, in Dresselhaus's pattern. Their component along any one axis makes up at most 50% of their squared length, with each direction of k weighted by its splitting squared. Rashba's pattern makes up 0% of the spins' squared length, with the same weights."]}, "run_times": {"this_property": ["r²SCAN single point, 2 runs (8 atoms): 7 s (32 k-points) and 18 s (192 k-points) on 4 vCPUs (Intel Xeon).", "r²SCAN single point with band energies, 2 runs (8 atoms, 32 k-points): 9 s (bands at 3 k-points) and 32 s (bands at 37 k-points) on 4 vCPUs (Intel Xeon).", "r²SCAN+SOC single point with band energies (8 atoms, 32 k-points, with a search for the band edges over many further k-points): 31 s on 16 vCPUs (Intel Xeon).", "Together these used 13 vCPU-minutes."]}}